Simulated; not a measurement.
{"formula": "Ni(SO4)2", "space_group": "R3", "property": "relaxed structure and formation energy", "method": {"name": "r²SCAN+U (U = 2.4 eV on Ni)", "program": "dft", "known_error": "On oxides and halides with a U in our tests, it missed measured formation enthalpies by 0.03 eV per atom and volumes by 1% on average. Its competing phases and elements may have used any of our builds. Put on one zero, their energies agreed within 0.13 meV per atom in nine of ten, but about one magnetic run in fifty ended in another state."}, "notes": ["A learned potential took the relaxation's first steps, and DFT finished it. No distortion of lower symmetry was looked for, except any that an order of spins or orbitals brings, so the crystal may be unstable against one.", "The hull is built from a list of measured and predicted phases of these elements, in the same method. Most of those were relaxed by a learned potential and then loosely by DFT, which in a few left the potential's cell as it was.", "The energies of the metals with a U, and of O₂, F₂ and Cl₂, each have a shift that is fitted to measured formation enthalpies.", "A label such as Ni1 counts that element's sites, in the structure's order.", "The formation energy is relative to Ni's fitted energy, orthorhombic S₈ and O₂'s fitted energy.", "In our tests on oxides, the gap in r²SCAN with a U missed measured ones by 0.5 eV on average, and was about as often too wide as too narrow.", "r²SCAN+U can choose the wrong magnetic order, or give one to a crystal that really has none."], "caution": "Some of these results are doubtful; see the notes after them.", "values": {"formation_energy_eV_per_atom": -1.151, "energy_above_hull_meV_per_atom": 167, "band_gap_eV": 0.29, "gap_is_direct": false, "least_direct_gap_eV": 0.37, "density_g_per_cm3": 2.74, "volume_Å3_per_atom": 13.82, "magnetic_order": "ferrimagnetic", "kind_of_order_is_decided_in_this_method": true, "net_moment_μB_per_formula_unit": 2.67, "dimensions_of_bonding": 3, "is_polar": true, "nearest_neighbours_Å": {"S–O": 1.45, "Ni–O": 2.02}, "neighbours": {"Ni1, Ni2 and Ni3": "6 O at 2.02 to 2.05 Å [NiO₆ octahedron, angles 84 to 96°]", "S1 and S2": "4 O at 1.45 to 1.50 Å", "O1, O2, O3, O5, O6 and O8": "1 S at 1.45 to 1.50 Å and 1 Ni at 2.02 to 2.05 Å (S–O–Ni 134 to 153°)", "O4 and O7": "1 S at 1.49 Å"}, "lowest_mixture_of_other_formulas": [{"formula": "NiS2O7", "space_group": "P2_1", "share_of_atoms": 0.909, "formation_energy_eV_per_atom": -1.45, "structure_is_from": "our own calculations"}, {"formula": "O2", "share_of_atoms": 0.091}], "energy_above_that_mixture_meV_per_atom": 167}, "structure": {"cell": {"a": 8.414, "c": 22.317}, "sites": [["Ni", "3a", 0, 0, 0], ["Ni", "3a", 0, 0, 0.2063], ["Ni", "3a", 0, 0, 0.4924], ["S", "9b", 0.0073, 0.7102, 0.597], ["S", "9b", 0.019, 0.2945, 0.0986], ["O", "9b", 0.0077, 0.799, 0.5413], ["O", "9b", 0.0313, 0.2056, 0.4368], ["O", "9b", 0.0884, 0.2282, 0.0507], ["O", "9b", 0.1029, 0.2555, 0.7585], ["O", "9b", 0.1265, 0.47, 0.8243], ["O", "9b", 0.1589, 0.7032, 0.9273], ["O", "9b", 0.1688, 0.7451, 0.3142], ["O", "9b", 0.1917, 0.7492, 0.612]], "relaxed_in": "r²SCAN+U (U = 2.4 eV on Ni)", "before_relaxation": {"source": "a calculated one from the Materials Project", "space_group": "R3", "cell": {"a": 8.488, "c": 22.667}, "sites": [["Ni", "3a", 0, 0, 0], ["Ni", "3a", 0, 0, 0.2074], ["Ni", "3a", 0, 0, 0.4947], ["S", "9b", 0.0007, 0.709, 0.6006], ["S", "9b", 0.0062, 0.2925, 0.1002], ["O", "9b", 0.004, 0.798, 0.5445], ["O", "9b", 0.0321, 0.208, 0.4395], ["O", "9b", 0.078, 0.227, 0.0523], ["O", "9b", 0.0907, 0.2383, 0.7548], ["O", "9b", 0.131, 0.4626, 0.8246], ["O", "9b", 0.1589, 0.7012, 0.9296], ["O", "9b", 0.1783, 0.7417, 0.316], ["O", "9b", 0.187, 0.7492, 0.6151]]}}, "notes_on_the_results": {"notes": ["Through its 6 O, each Ni shares corners with 6 S. Through its 4 O, each S shares corners with 3 Ni.", "No other structure of this formula was found to lie lower.", "Occupations of the d shells' natural orbitals, out of 1 for each spin, with U = 2.4 eV on Ni: Ni1, majority 1.00 × 3, 0.99 × 2 and minority 0.99 × 2, 0.98, 0.12 × 2; Ni2, majority 1.00 × 3, 0.99 × 2 and minority 0.98, 0.96 × 2, 0.13 × 2; Ni3, majority 1.00 × 3, 0.98 × 2 and minority 1.00 × 3, 0.11 × 2.", "The electrons with a U may settle in several states, and this is the lowest that a search found in this cell.", "The band gap runs from the top of the valence bands at the zone-boundary point k = (0, 0.5, 1) in the majority spin to the bottom of the conduction bands at the zone-boundary point k = (0, 0, 1.5) in the other. The least direct gap within one spin lies at a point near k = (0, 0, 1.3). Here k is in the reciprocal axes of the conventional cell."]}, "run_times": {"relaxation_and_ground_state": ["The learned potential PET-OMat, first guess at the structure, which DFT may not use (33 atoms): 15 s on 4 vCPUs (AMD EPYC).", "r²SCAN+U single point, 23 runs: from 14 s (33 atoms, 16 k-points, spin-polarised, light settings) to 4.1 min (66 atoms, 16 k-points, spin-polarised, light settings) on 4 vCPUs, summing to 23 min.", "r²SCAN+U single point (33 atoms, 128 k-points, spin-polarised): 37 s on 16 vCPUs (AMD EPYC).", "r²SCAN+U single point (33 atoms, 98 k-points, spin-polarised): 4 s on one H100 GPU.", "r²SCAN+U search for the lowest filling of the orbitals, 2 runs (33 atoms, 9 k-points, spin-polarised, light settings): 23 s to 4.7 min each on 4 vCPUs.", "r²SCAN+U relaxation, 4 runs (33 atoms): from 41 s (4×4×4 k-mesh, 2 steps) to 2.8 min (50 k-points, spin-polarised, 9 steps) on 4 vCPUs, summing to 7.1 min.", "r²SCAN+U single point with band energies (33 atoms, 98 k-points, bands at 70 k-points, spin-polarised): 65 s on 16 vCPUs (AMD EPYC).", "r²SCAN+U single point with band energies (33 atoms, 98 k-points, bands at 21 k-points, spin-polarised): 2.0 min on 4 vCPUs (Intel Xeon 6975P-C).", "r²SCAN+U single point with band energies (33 atoms, 98 k-points, bands at 7 k-points, spin-polarised): 4 s on one H100 GPU.", "Together these used 2.9 vCPU-hours and 8 s of an H100."]}}